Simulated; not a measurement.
{"formula": "Sr4Fe3O10", "space_group": "P-1", "property": "band gap", "method": {"name": "HSE06, without phonons or spin–orbit coupling", "program": "dft", "known_error": "In our tests on 44 magnetic insulators of 3d metals, HSE06 missed the measured gap, mostly an edge of absorption, by 0.7 eV on average, and was usually too wide."}, "notes": ["The least direct gap is taken within one spin.", "HSE06's band edges were sought on its k-mesh, at points where the ground state's bands lie at or near their edges, and where its own levels pointed to a narrower gap. So a place that symmetry doesn't fix is usually taken from those bands, and is only rough.", "HSE06 can hold up moments and open a false gap in a compound that is really a metal, as many with one d electron or a mixed valence are.", "Coordinates of k are in the reciprocal axes of the conventional cell.", "The remaining notes are on the crystal's structure and ground state.", "r²SCAN+U can choose the wrong magnetic order, or give one to a crystal that really has none."], "caution": "The crystal's structure or ground state is in some doubt; see the notes after the results.", "values": {"band_gap_eV": 0.86, "gap_type": "indirect", "valence_top_at": "near k = (0.46, 0.41, 0.63)", "conduction_bottom_at": "near k = (0.15, 0.52, 0.28)", "least_direct_gap_eV": 0.9, "least_direct_gap_at": "near k = (0.21, 0.55, 0.28)", "sizes_of_the_largest_moments_within_atomic_spheres_μB": {"Fe": 3.37, "O": 0.13}}, "structure": {"cell": {"a": 7.547, "b": 7.79, "c": 8.959, "alpha": 64.08, "beta": 89.27, "gamma": 89.2}, "sites": [["Sr", "2i", -0.0003, 0.401, 0.2221], ["Sr", "2i", 0.0093, 0.1242, 0.7761], ["Sr", "2i", 0.4921, 0.6184, 0.7646], ["Sr", "2i", 0.4944, 0.8783, 0.2348], ["Fe", "2i", 0.1987, 0.9769, 0.4986], ["Fe", "2i", 0.2512, 0.2453, 0.0095], ["Fe", "2i", 0.252, 0.746, 0.0086], ["O", "2i", 0.005, 0.2412, 0.0179], ["O", "2i", 0.0273, 0.1568, 0.4979], ["O", "2i", 0.2495, 0.6216, 0.2352], ["O", "2i", 0.253, 0.3532, 0.7811], ["O", "2i", 0.2499, 0.9836, 0.0122], ["O", "2i", 0.252, 0.5176, 0.9909], ["O", "2i", 0.2564, 0.9194, 0.7179], ["O", "2i", 0.2503, 0.1383, 0.2643], ["O", "2i", 0.34, 0.7953, 0.4989], ["O", "2i", 0.4949, 0.2399, 0.0179]], "relaxed_in": "r²SCAN+U (U = 2.5 eV on Fe)", "starting_structure": "a calculated one from the Materials Project"}, "ground_state": {"method": "r²SCAN+U", "program": "dft", "energy_above_hull_meV_per_atom": 92, "band_gap_eV": 0.22, "magnetic_order": "ferrimagnetic", "kind_of_order_is_decided_in_this_method": false}, "notes_on_the_results": {"notes": ["Both edges belong to the majority spin.", "The remaining notes are on the crystal's structure and ground state.", "The crystal lies 92 meV per atom above another structure of this formula, one from Alexandria in space group I4/mmm.", "The magnetic order is undecided, since the lowest states are too close to rank with confidence.", "The gap depends on the order: in r²SCAN+U and on the same k-points, another state, with opposed spins and no net moment, has a gap that is 0.10 eV wider.", "In its magnetic order, a distortion shifts atoms by up to 0.02 Å, which is averaged out in the structure that is given."]}, "run_times": {"this_property": ["HSE06 single point with band energies, 5 runs (34 atoms, 3×3×3 k-mesh, spin-polarised): from 2.2 min (bands at 15 k-points) to 6.1 min (bands at 13 k-points) on 32 vCPUs, summing to 17 min.", "PBEsol+U single point, 2 runs (34 atoms, 8 k-points, spin-polarised): 22 to 24 s each on 4 vCPUs (AMD EPYC).", "PBEsol+U search for the lowest filling of the orbitals (34 atoms, 8 k-points, spin-polarised, light settings): 28 s on 4 vCPUs (AMD EPYC).", "Together these used 9.3 vCPU-hours."]}}